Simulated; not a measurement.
{"formula": "AgAuSe", "space_group": "Cmcm", "property": "dielectric response", "method": {"name": "r²SCAN perturbation theory, at 0 K", "program": "dft", "known_error": "In our tests against measurements, in r²SCAN, electronic permittivities over 5, in transition metals' compounds, were typically 16% too high (12 crystals), and static ones under 20 in those compounds were 13% off (10, mostly measured at room temperature)."}, "notes": ["In our tests on crystals that have gaps under 1.5 eV and no Pb or Bi, the electronic permittivity was up to 40% off.", "The indices and the reflectance, at normal incidence, hold well below the gap and above the vibrations, and the polarisability is by Clausius and Mossotti's relation. A single permittivity is a mean over directions, and the single index and the reflectance follow from the mean electronic permittivity. The principal indices are listed lowest first, and the birefringence is their spread.", "Tensors have x along a and y in the plane of a and b, and a Born tensor is that of the atom at its site's listed position, with a row for each direction of the field.", "The listed frequencies are harmonic, at Γ and transverse, with each degenerate set given once. Stability away from Γ wasn't calculated.", "The values leave out spin–orbit coupling.", "The remaining notes are on the crystal's structure and ground state.", "r²SCAN puts Cu's and Ag's filled d levels too high, so such a compound's gap is typically 0.6 to 1.1 eV too narrow, and can close."], "caution": "Some of these results are doubtful; see the notes after them.", "structure": {"cell": {"a": 4.632, "b": 8.324, "c": 7.41}, "sites": [["Ag", "4c", 0, 0.4753, 0.25], ["Au", "4a", 0, 0, 0], ["Se", "4c", 0, 0.8076, 0.25]], "relaxed_in": "r²SCAN", "starting_structure": "a calculated one from the Alexandria database"}, "values": {"static_permittivity": 11.0, "electronic_permittivity": 9.0, "ionic_permittivity": 2.05, "refractive_index": 3.0, "principal_refractive_indices": [2.951, 3.001, 3.046], "birefringence": 0.095, "reflectance_below_the_gap": 0.25, "electronic_polarisability_Å3_per_formula_unit": 12.4, "static_permittivity_tensor": [[10.1, 0, 0], [0, 12.1, 0], [0, 0, 10.9]], "electronic_permittivity_tensor": [[9.01, 0, 0], [0, 8.71, 0], [0, 0, 9.28]], "born_charges_e": [{"site": "Ag", "mean": 1.16, "tensor": [[1.46, 0, 0], [0, 1.4, 0], [0, 0, 0.62]]}, {"site": "Au", "mean": 0.21, "tensor": [[-0.44, 0, 0], [0, 0.21, -0.8], [0, -0.9, 0.87]]}, {"site": "Se", "mean": -1.37, "tensor": [[-1.02, 0, 0], [0, -1.61, 0], [0, 0, -1.49]]}], "infrared_active_frequencies_cm-1": [51, 58, 59, 63, 102, 147, 227, 228], "permittivity_that_each_adds": [0.01, 0.38, 0.84, 0.02, 0.13, 0.35, 0.15, 0.16], "other_optical_frequencies_cm-1": [34, 46, 56, 57, 139, 195, 198], "highest_polar_longitudinal_frequency_cm-1": 235}, "ground_state": {"method": "r²SCAN", "program": "dft", "energy_above_hull_meV_per_atom": 22, "magnetic_order": "none"}, "notes_on_the_results": {"notes": ["The k-mesh may be coarse for the vibrations. It wasn't refined further, since a small error in their forces would change the static permittivity by under 4%.", "The least direct gap is only 0.68 eV in r²SCAN, whose gaps are usually too narrow, so the electronic permittivity and the figures that grow with it may be too large. In our tests r²SCAN's ε∞ was 7% above measurement in GaAs, but 29% in Cu₂O, whose band edge has d states.", "Of the 2.05 that the ions add to the mean permittivity, 0.84 comes from the vibration at 59 cm⁻¹ (kinetic energy 55% Ag and 45% Au), 0.38 from that at 58 cm⁻¹ (69% Ag, 18% Au and 13% Se) and 0.35 from that at 147 cm⁻¹ (64% Ag and 30% Se). The polar vibrations' mean frequency, weighted by what each adds and taken over inverse squares, is 72 cm⁻¹.", "The lowest optical vibration's kinetic energy is 69% Se and 31% Ag, and the highest one's 64% Se and 35% Au.", "The structure's symmetry forbids piezoelectricity.", "The remaining notes are on the crystal's structure and ground state.", "Another structure of this formula, one from Alexandria in space group C2/m, lies 15 meV per atom below the crystal."]}, "run_times": {"this_property": ["r²SCAN DFPT Γ-point phonons, permittivity and Born charges with their ground state (6 atoms, 320 k-points, 847-point k-mesh for the density and further k-points of its own for the field's response): 1.8 min on 16 vCPUs (Intel Xeon)."]}}